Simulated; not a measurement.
{"formula": "Ta3Se4", "space_group": "P6_3/m", "property": "orbital make-up of the electronic states", "method": {"name": "r²SCAN, with Löwdin's projections of the states", "program": "our DFT code", "known_error": "In our tests on 61 crystals, our DFT code and VASP agreed within 0.05 eV on a centre and 1 point on a share nine times in ten, but another choice of orbitals often changes a share by 10 to 60% of itself, and typically moves a centre by 0.1 eV, or by 0.3 for an early metal's d and 0.7 for a metal's p."}, "notes": ["Our DFT code projects the states on free atoms' orbitals, made orthogonal by Löwdin's method, and our own script averages over energy, so counts and shares are approximate.", "A shell's centre is the mean energy of the middle 80% of its filled states, over all its element's atoms, and its marks are the means around their 10% and 90% points. Its count includes its share of the bonds, so a formally empty shell has one too.", "Energies are from the Fermi level, and states are counted down to −17 eV. A shell may have gaps between its marks, so its centre is a mean and needn't be a level. Weight in a distant band can pull a mark far out, and the centre too.", "Densities of states are of both spins, and are converged to about 5%, except beside narrow peaks and in dips. Those at the Fermi level are averaged over about 0.1 eV, so beside a steep edge they take in its tail.", "The rest of the states lies in shells that aren't named, such as most elements' outer s, or in no orbital, as between the atoms. Most metals' empty p shells aren't projected on, so their neighbours' counts and shares take in part of that weight.", "These states are calculated without spin–orbit coupling, which would split Se 4p and Ta 5d."], "values": {"filled_shells": {"Ta 5d": {"electrons_per_atom": 4.1, "centre_eV": -2.89, "lower_mark_eV": null, "upper_mark_eV": -0.5}, "Se 4p": {"electrons_per_atom": 4.4, "centre_eV": -4.31, "lower_mark_eV": -6.6, "upper_mark_eV": -2.2}}, "states_at_the_fermi_level_per_eV_per_atom": 0.42, "mean_states_per_eV_per_atom_in_ranges_from_the_fermi_level": {"−1.5 to 0 eV": 0.53, "−0.3 to 0 eV": 0.43, "0 to 0.3 eV": 0.27, "0 to 1.5 eV": 0.22}, "shares_at_the_fermi_level_percent": {"Ta 5d": 77, "Se 4p": 20, "the rest": 3}, "states_at_the_fermi_level_per_eV_per_atom_of_its_element": {"Ta 5d": 0.75, "Se 4p": 0.15}}, "structure": {"cell": {"a": 10.112, "c": 3.435}, "sites": [["Ta", "6h", 0.4865, 0.1038, 0.25], ["Se", "2c", "1/3", "2/3", 0.25], ["Se", "6h", 0.3415, 0.2779, 0.25]], "relaxed_in": "r²SCAN", "starting_structure": "a calculated one, made by putting other elements into a structure from the Materials Project or the Crystallography Open Database and relaxing it with the learned potential PET-OMat"}, "ground_state": {"method": "r²SCAN", "program": "our DFT code", "energy_above_hull_meV_per_atom": 0, "magnetic_order": "none"}, "notes_on_the_results": {"notes": ["Part of Ta 5d lies far down, among the s bands, which pull its lower mark down to −8.3 eV, so that isn't given as a value.", "Within 1.5 eV of the Fermi level the density of states, per eV and atom and averaged over about 0.1 eV, is highest (0.97) at the upper end of that range. Within 1.5 eV of the Fermi level it is lowest (0.12) at +0.80 eV."]}, "run_times": {"this_property": ["Our DFT code, r²SCAN single point with density of states (14 atoms, 160 k-points, 1,216-point k-mesh for the density of states): 28 s on 16 vCPUs (AMD EPYC)."]}}